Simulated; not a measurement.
{"formula": "Sc2ZrAg6", "space_group": "C2/m", "property": "Bader charges", "method": {"name": "r²SCAN, with Bader's analysis of the density", "program": "our DFT code", "known_error": "In our tests on over 100 crystals, our DFT code's and VASP's mean charges of an element differed by 0.01 e in the median, and by about 0.3 e at most, in perchlorates, where our DFT code's match a calculation with all the electrons."}, "notes": ["A Bader charge is not an oxidation state: in a salt it's usually smaller, and in an alloy it also counts how the atoms share the space.", "Our own script averages the atoms' charges, and gives any maximum of the density on a bond between two like atoms of a non-metal or metalloid to those atoms.", "Electrons between the atoms, as in an electride, count as an atom's unless the density has a maximum there."], "values": {"mean_charges_e": {"Sc": 1.57, "Zr": 1.51, "Ag": -0.78}, "mean_basin_volumes_Å3": {"Sc": 11.6, "Zr": 15.4, "Ag": 21.9}}, "structure": {"cell": {"a": 5.05, "b": 15.285, "c": 5.048, "beta": 119.13}, "sites": [["Sc", "4g", 0, 0.1643, 0], ["Zr", "2c", 0, 0, 0.5], ["Ag", "4i", 0.3383, 0, 0.1726], ["Ag", "8j", 0.1666, 0.3332, 0.3349]], "relaxed_in": "r²SCAN", "starting_structure": "a calculated one from the Alexandria database"}, "ground_state": {"method": "r²SCAN", "program": "our DFT code", "energy_above_hull_meV_per_atom": 102, "magnetic_order": "none"}, "run_times": {"this_property": ["Our DFT code, r²SCAN single point with Bader charges (9 atoms, 600 k-points): 31 s on 16 vCPUs (Intel Xeon)."]}}